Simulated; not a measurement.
{"formula": "CsOs2O6", "space_group": "Fd-3m", "property": "relaxed structure and ground state", "method": {"name": "PBEsol", "program": "dft", "in_general": "The crystal is relaxed with density functional theory in a plane-wave PAW code, using PBEsol, a GGA functional, with spin. DFT starts from a learned potential's guess (PET-MAD or PET-OMat) where that lies near the starting structure, and from the starting structure too where the guess goes far. A few collinear magnetic orders are tried wherever a moment survives, and the relaxation keeps the starting symmetry unless such an order lowers it. All this is at 0 K, for perfectly ordered crystals, without zero-point energy, spin–orbit coupling, a Hubbard U or long-range dispersion forces."}, "values": {"volume_Å3_per_atom": 14.45, "density_g_per_cm3": 7.78, "formation_energy_eV_per_atom": -1.31, "band_gap_eV": 0.0, "magnetic_order": "none"}, "structure": {"origin_choice": 2, "cell": {"a": 10.134}, "sites": [["Cs", "8a", 0.125, 0.125, 0.125], ["Os", "16d", 0.5, 0.5, 0.5], ["O", "48f", 0.4361, 0.125, 0.125]], "relaxed_in": "PBEsol", "starting_structure": "a calculated one from the Materials Project", "before_relaxation": {"space_group": "Fd-3m", "origin_choice": 2, "cell": {"a": 10.191}, "sites": [["Cs", "8a", 0.125, 0.125, 0.125], ["Os", "16d", 0.5, 0.5, 0.5], ["O", "48f", 0.436, 0.125, 0.125]]}}, "notes_on_the_results": {"notes": ["Relaxed CsOs₂O₆: space group Fd-3m, 18 atoms in the primitive cell, 14.45 Å³ per atom, 7.78 g/cm³", "Neighbours: Cs has 18 O (6 at 3.15 and 12 at 3.64 Å). Os has 6 O at 1.90 Å [OsO₆ octahedron]. O has 2 Os at 1.90 Å (140° apart) and 3 Cs (1 at 3.15 and 2 at 3.64 Å). The shortest Os–Os distance is 3.58 Å.", "Formation energy: −1.310 eV per atom, from bcc Cs (space group Im-3m), hcp Os (space group P6_3/mmc) and O₂ molecules.", "Magnetism: no moments. No lower state came from starting with parallel or opposed spins.", "Band gap (PBEsol): none, as the valence and conduction bands overlap, by at least 0.52 eV. The density of states at the Fermi level, averaged over about 0.1 eV, is 0.29 per eV per atom."]}, "run_times": {"this_calculation": ["PBEsol single point, 9 runs: from 11 s (18 atoms, 4×4×4 k-mesh, spin-polarised, light settings) to 69 s (36 atoms, 32 k-points, spin-polarised, light settings) on 4 vCPUs, summing to 4.5 min.", "PBEsol relaxation (18 atoms, 6×6×6 k-mesh, 4 steps): 25 s on 4 vCPUs (Intel Xeon).", "PBEsol single point with band energies, 3 runs (18 atoms, 6×6×6 k-mesh): from 9 s (bands at 16 k-points) to 19 s (bands at 47 k-points) on 4 vCPUs (Intel Xeon), summing to 37 s.", "PBEsol single point with band energies (18 atoms, 6×6×6 k-mesh, bands at 109 k-points): 7 s on 16 vCPUs (AMD EPYC).", "Together these used 24 vCPU-minutes."]}}